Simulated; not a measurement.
{"fragment": "Ta(NH2)(HF)F3", "formula": "TaH3NF4", "face": "ε-TaN(10-11)", "about": "Part of a network of reactions for the thermal atomic layer deposition of TaN on itself. The slab was cut from the crystal at rev-vdW-DF2's lattice (a = 5.210, c = 2.913 Å), and is 9.2 Å thick, with its lowest 58% of atoms held and N outermost. In rev-vdW-DF2 it had the lowest surface energy of 12 endings with the film's own formula, of 4 low-index faces that aren't polar, each in its smallest cell. In rev-vdW-DF2's tests of this slab with Cl, CO and an adatom, a finer k-mesh than the energies' moved an energy of adsorption by up to 0.02 eV (0.7%), a wider cell (where the site was the same) by 0.006 eV (0.3%), and more held layers by 0.03 eV (1.1%), where the percentages are of those energies' mean size. Vibrations are taken on a rigid slab, so by the reduced mass the stretch of a bond to one of its N, other than H's, can be a quarter or more too low. The film is taken to be this form of the crystal, though it may grow in another, or be amorphous.", "method": "Plane-wave PAW DFT. rev-vdW-DF2 made the structures and vibrations, from starts that learned potentials proposed, and r²SCAN+rVV10, optB88-vdW and RPBE are single points on those structures. optB88-vdW is close kin to rev-vdW-DF2, so their agreement shows little, and RPBE has no dispersion, so it binds large fragments too weakly. A star marks what is adsorbed. Each fragment is alone in its cell on a clean face, where a film that grows is crowded and rough. Energies are electronic, with no zero-point energy unless they say so. The slab is Ta48N48, with its lowest 56 atoms held, in a cell of 1.12 nm² by 25 Å, with a dipole correction. Its k-mesh is 2×2 shifted for structures and 3×3 shifted for energies, which are extrapolated from a Gaussian smearing of 0.2 eV. Each energy had a search for lower electronic states. rev-vdW-DF2's also tested for a magnet, and the other methods have spin only where it found one. Free molecules and solids were relaxed in rev-vdW-DF2 too, in cells and meshes of their own, and each method has one cutoff for them and the slab. Atoms count as bonded within 1.22 times the sum of their covalent radii plus 0.1 Å, and hollows of different stacking aren't told apart. Wavenumbers are with the slab held still, so by the reduced mass the stretch of a bond to one of its atoms is too low, by up to about half where that atom is much the lighter.", "search": "The learned potential PET-MAD relaxed 112 starts, which were made by docking it at random sites. It then tried 96 changes to the lowest. Another learned potential relaxed 144 more starts. DFT relaxed 5 of the proposed structures.", "known_errors": ["Against 9 binding energies of H, O and small molecules on Ru, Rh and Ir, derived from measurements, the mean absolute error was 0.33 eV (29% of the mean size) in rev-vdW-DF2, 0.49 (43%) in r²SCAN+rVV10, 0.33 (29%) in optB88-vdW and 0.29 (25%) in RPBE. In rev-vdW-DF2, all of them were too strong. RPBE's error is mostly that of NH₃ and two alkanes, which it binds too weakly or not at all. In rev-vdW-DF2, 7 differences between them of over 0.2 eV (0.61 on average) were 25% off, and 100% had the right sign. So rev-vdW-DF2 missed our pass mark (0.2 eV and 25%, with differences under 50% off and 85% right in sign). Trends between faces are barely tested. No measured case had a halogen, a precursor or a large ligand, or was on Mo or a compound.", "In all 26 whole reactions that were checked against tabulated enthalpies (of metal halides, carbonyls and RuO₄), all four methods put the way from the gaseous precursor to the film too far uphill, by a mean 1.6 to 1.9 eV a molecule (47% to 57% of the mean size). Their spread doesn't show this error, and how it's shared among the steps is unknown.", "A random 75 early fragments were searched again, about three times as hard and from another seed. In rev-vdW-DF2 that found a state over 0.1 eV lower (3% of a mean formation energy) in 6 of them, by at most 0.8 eV. The larger ones among them had had about 50 to 65 starts on PET-MAD, where later ones have 112."], "first_starts_that_became_something_else_on_PET-MAD": {"Ta(NH2)F4* + H*": 29, "Ta(NH2)F3* + F* + H*": 23, "Ta(NH3)F4*": 11, "Ta(NH2)(HF)F2* + F*": 9, "others": 24}, "formation_energy_eV": {"reaction": "Ta(solid) + 4 HF(g) + NH3(g) → Ta(NH2)(HF)F3* + 2 H2(g)", "rev-vdW-DF2": -7.55, "r²SCAN+rVV10": -8.35, "optB88-vdW": -8.0, "RPBE": -5.96, "range": "2.39 eV, 32% of their mean size (0.80 eV without RPBE)", "signs": "agree"}, "in_rev-vdW-DF2": {"bonded": "Ta to 1 N and 4 Ta; F to 1 Ta (×2); N to 1 Ta", "bonds_to_the_slab_Å": {"Ta1–N(s)": [2.11], "Ta1–Ta(s)": [2.79, 3.04, 3.42, 3.44], "F5–Ta(s)": [2.21], "F6–Ta(s)": [2.08], "N7–Ta(s)": [2.19]}, "own_bonds_Å": {"Ta1–F2": 2.49, "F2–H3": 0.95, "Ta1–F4": 1.89, "Ta1–F5": 2.11, "Ta1–F6": 2.18, "Ta1–N7": 2.14, "N7–H8": 1.02, "N7–H9": 1.03}, "bader_charge_e": -0.6, "bader_charges_e": {"Ta1": 2.04, "F2": -0.71, "H3": 0.72, "F4": -0.65, "F5": -0.75, "F6": -0.74, "N7": -1.26, "H8": 0.38, "H9": 0.38}, "work_function_eV": {"clean": 4.28, "with_it": 4.04}, "d_band_centre_of_the_bonded_atoms_when_clean_eV": 0.9, "largest_move_of_a_slab_atom_Å": 0.19, "wavenumbers_cm-1": "71 89 94 104 116 142 156 172 184 221 255 277 318 390 400 414 451 498 610 626 642 699 817 1492 3349 3445 3638", "poses_and_their_eV_above_it_on_the_structures_mesh": [["Ta to 1 N and 4 Ta; F to 1 Ta (×2); N to 1 Ta", 0.0], ["Ta to 1 N and 4 Ta; F to 1 Ta (×2); N to 1 Ta", 0.15], ["Ta to 1 N and 3 Ta; F to 1 Ta; N to 1 Ta", 0.37], ["Ta to 2 N and 4 Ta; F to 1 Ta (×2); N to 2 Ta", 0.37]], "structure_Å": "Ta1 0.00 0.00 1.37; F2 -1.06 0.51 3.57; H3 -1.90 0.69 3.16; F4 1.54 0.45 2.37; F5 -2.10 0.17 1.34; F6 -0.58 2.10 1.45; N7 -0.74 -1.99 1.63; H8 -1.67 -2.10 2.05; H9 -0.09 -2.63 2.11; Ta(s) 0.80 0.31 -1.28; Ta(s) -2.62 0.25 -0.81; Ta(s) -0.47 -2.33 -0.51; Ta(s) -0.38 2.87 -0.48; N(s) 1.22 -1.22 0.15"}, "run_times": ["a search for a fragment's poses with the learned potential PET-MAD (105 atoms): 1,279 s on 16 vCPUs (Intel Xeon).", "relaxations with a learned potential, and not DFT (105 atoms): 39 s on one shared H100.", "rev-vdW-DF2 relaxation of a slab, 6 runs (96 to 105 atoms): 72 to 807 s each on 16 vCPUs (AMD EPYC, Intel Xeon).", "rev-vdW-DF2 single point on a slab, with a search for lower electronic states, 3 runs (96 to 105 atoms): 51 to 1,207 s each on 16 vCPUs (Intel Xeon).", "r²SCAN+rVV10 single point on a slab, with a search for lower electronic states, 2 runs (96 to 105 atoms): 514 to 881 s each on 16 vCPUs (Intel Xeon).", "optB88-vdW single point on a slab, with a search for lower electronic states, 2 runs (96 to 105 atoms): 78 to 86 s each on 16 vCPUs (AMD EPYC).", "RPBE single point on a slab, with a search for lower electronic states, 2 runs (96 to 105 atoms): 153 to 186 s each on 16 vCPUs (Intel Xeon).", "rev-vdW-DF2 force constants of an adsorbate by finite differences in the DFT code, 2 runs (105 atoms): 1,159 to 1,391 s each on 16 vCPUs (Intel Xeon)."]}